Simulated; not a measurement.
{"property": "adsorption energy", "adsorbate": "EtCOOH", "adsorbate_name": "propionic acid", "adsorbate_formula": "C3H6O2", "surface": "bare NiSi(010), in the setting Pnma, whose b is the shortest axis", "series": ["Adsorption of the carboxylic acids, RCOOH, on bare NiSi(010), in the setting Pnma, whose b is the shortest axis, changing the group R", "Adsorption of ethyl compounds, EtX, on bare NiSi(010), in the setting Pnma, whose b is the shortest axis, changing the head group X", "Adsorption of EtCOOH on bare silicides and aluminides, changing the compound"], "definition": "The energy of the slab with one adsorbate, less those of the relaxed clean slab and the free adsorbate, so that a negative one means binding. It has no zero-point, thermal or spin–orbit term.", "method": "Plane-wave PAW DFT, with a dipole correction and Gaussian smearing of 0.2 eV, extrapolated to none. r²SCAN+rVV10 relaxed the slabs at a cutoff of 570 eV with a shifted 2×2 mesh, and their energies are single points with a shifted 3×3 mesh. rev-vdW-DF2 and vdW-DF2 each relaxed the lowest structure and its references again, with no search of its own (so a looser form may be lower in it) and with the slab scaled to its own lattice, at 510 eV (570 for vdW-DF2). The free adsorbate is in a box, at Γ with 0.01 eV of smearing, relaxed from a conformer that the learned potential OrbMol chose. The DFT code's cutoffs are the middle of a smooth edge, and its single points have its search for lower electronic states. The slab's runs have no spin.", "slab": "The slab was cut from the bulk crystal, with 5 atomic layers. The lowest 2 are held at the bulk's places. Its cell has 40 Ni and 40 Si, and one adsorbate on one side, which is 0.89 per nm².", "search": "The learned potential PET-MAD with D3 and another learned potential proposed poses from 240 starts and 48 further moves. DFT took a few steps in 13 trials, and went on to relax 5. The search was for the whole molecule, and didn't look for its reactions, whose products may lie much lower. Starts were put in contact, so a barrier may lie between the gas and a structure here.", "known_errors": "This sort of face wasn't checked against measurements. On others r²SCAN+rVV10 mostly bound small adsorbates too strongly, with mean errors of 23% for atoms, radicals and CO on bare metals, 31% for other molecules there and 41% on bare conducting compounds. Against the RPA on its own structures, on Cu, Ru, Mo and TiN, r²SCAN+rVV10 bound molecules more strongly by 0.42 eV on average (44%, in 38 cases), and atoms and radicals by 0.45 eV (12%, in 17). rev-vdW-DF2 did so by 21% and 13%. In 70 random cases, two searches that were at least as thorough as this one differed by over 0.05 eV in five (by up to 1.2 eV, or about 50%), and in a sixth only one of them found a minimum with the molecule whole. So a lower structure is missed in a few per cent or more. In 25 cases, 1.3 to 2 times the area moved the energy by 0.02 eV on average (1%), and 0.19 at most. On ten metallic faces two more held layers moved CO's and O's energies by 0.06 eV on average (2%), and by 0.13 at most.", "notes": ["This five-layer slab takes a (1×2) distortion of up to 0.5 Å, which is calculated and not a measured one, and an adsorbate can change it.", "The energies here count from a higher, metastable form."], "adsorption_energy_eV": {"r²SCAN+rVV10": -2.0, "rev-vdW-DF2": -1.74, "vdW-DF2": -1.13}, "agreement": "The 3 functionals agree on the sign. They span 0.87 eV, or 44% of r²SCAN+rVV10's value.", "lower_product_from_another_start": {"about": "So in r²SCAN+rVV10 the whole adsorbate is at best metastable. The barrier to this wasn't calculated and may be high, and other products may lie lower.", "binding": "It is split into C3H5O (bonded to the surface's Ni and Si) and OH (bonded to the surface's Si). Within the adsorbate 1 C–O bond opened.", "energy_from_the_same_zero_eV": {"r²SCAN+rVV10": -2.87, "rev-vdW-DF2": -2.57, "vdW-DF2": -2.22}}, "in_r²SCAN+rVV10": {"geometry": {"about": "A bond here is a distance within 0.4 Å of the sum of two covalent radii, or 0.3 Å with H.", "binding": "1 of its O is bonded to 1 Si of the surface; 1 of its C is bonded to 1 Si of the surface; 1 of its O is bonded to 1 Ni of the surface. Within the slab 2 Ni–Si bonds opened.", "bonds_to_the_surface": {"adsorbate O (which had bonds to 1 C) to surface Si": {"ang": [1.7], "bond_index_ICOBI": [0.67]}, "adsorbate C (which had bonds to 1 C and 2 O) to surface Si": {"ang": [2.01], "bond_index_ICOBI": [0.75]}, "adsorbate O (which had bonds to 1 C and 1 H) to surface Ni": {"ang": [2.08], "bond_index_ICOBI": [0.17]}}, "height_of_its_lowest_O_over_the_outermost_Ni_and_Si_ang": 1.48, "its_most_changed_bonds_free_and_adsorbed_ang": {"C–O": [[1.204, 1.394], [1.356, 1.478]], "C–C": [[1.502, 1.516], [1.517, 1.521]]}, "largest_move_in_the_slab_but_for_H_ang": {"Si": 0.41}, "shortest_distance_to_its_periodic_images_ang": 7.06}, "parts_of_the_energy_eV": {"straining_the_slab": 0.25, "straining_the_adsorbate": 3.17, "joining_the_two_in_those_shapes": -5.42}, "rVV10's_term_within_the_whole_eV": -0.44, "bader_charges_e": {"net_on_the_adsorbate's_atoms": -1.43, "at_its_closest_bonds_before_and_after": {"adsorbate O (which had bonds to 1 C)": [-1.23, -1.39], "adsorbate C (which had bonds to 1 C and 2 O)": [1.63, 0.38], "surface Si": [0.27, 1.16], "adsorbate O (which had bonds to 1 C and 1 H)": [-1.15, -1.09]}}, "dipole_of_the_free_adsorbate_debye": 1.65, "work_function_clean_and_covered_eV": [4.81, 4.55], "d_band_centre_of_the_clean_site_from_the_fermi_level_eV": {"Ni": -1.97}, "other_relaxed_structures": [{"binding": "1 of its O is bonded to 1 Si of the surface; 1 of its C is bonded to 1 Si of the surface; 1 of its O is bonded to 1 Ni of the surface.", "closest_bonds": ["adsorbate O (which had bonds to 1 C) to surface Si, 1.68 Å", "adsorbate C (which had bonds to 1 C and 2 O) to surface Si, 2.00 Å"], "energy_from_the_same_zero_eV": -1.93}, {"binding": "1 of its O is bonded to 1 Si of the surface; 1 of its C is bonded to 1 Si of the surface.", "closest_bonds": ["adsorbate O (which had bonds to 1 C) to surface Si, 1.66 Å", "adsorbate C (which had bonds to 1 C and 2 O) to surface Si, 2.02 Å"], "energy_from_the_same_zero_eV": -1.86}], "structure": {"about": "In Å, from the slab's nearest atom, with z along the outward normal.", "cell_ang": [[10.179, 0.0, 0.0], [0.0, 11.095, 0.0], [0.0, 0.0, 28.0]], "adsorbate": ["C -1.25 -3.04 3.16", "C -1.91 -1.68 3.01", "C -1.68 -1.04 1.65", "O -0.32 -0.84 1.44", "O -2.24 0.33 1.69", "H -1.38 -3.42 4.18", "H -1.68 -3.78 2.48", "H -0.18 -2.98 2.96", "H -2.99 -1.76 3.17", "H -1.52 -0.98 3.75", "H -3.21 0.29 1.73"], "nearest_atoms_of_the_slab": ["Si 0.00 0.00 0.00", "Si -2.45 -2.05 0.09", "Ni -1.75 1.50 0.05", "Si -5.09 0.01 0.02", "Ni -1.70 -4.23 -0.15", "Ni -4.25 2.16 -0.10", "Ni 0.88 -3.55 -0.12", "Ni -1.55 -0.70 -1.63", "Ni 0.99 -1.37 -1.59", "Si -3.21 0.84 -1.57", "Si 2.62 -2.15 -0.04", "Ni 0.86 2.10 -0.16", "Ni -4.19 -3.54 -0.08", "Si 0.05 -5.66 -0.06", "Si -0.70 -2.86 -1.57", "Ni -4.08 -1.34 -1.51", "Si -2.56 3.66 0.00", "Ni 3.47 -4.25 -0.11", "Si 2.58 3.57 -0.02"]}}, "as_the_other_functionals_relaxed_it": {"rev-vdW-DF2": {"lattice_longer_by_percent": 0.9, "binding": "1 of its O is bonded to 1 Si of the surface; 1 of its C is bonded to 1 Si of the surface; 1 of its O is bonded to 1 Ni of the surface.", "bond_from_its_O_to_Si_ang": 1.71, "clean_slab's_largest_move_from_r²SCAN+rVV10's_scaled_one_ang": 0.5}, "vdW-DF2": {"lattice_longer_by_percent": 4.0, "binding": "1 of its O is bonded to 1 Si of the surface; 1 of its C is bonded to 1 Si of the surface; 1 of its O is bonded to 1 Ni of the surface.", "bond_from_its_O_to_Si_ang": 1.73, "clean_slab's_largest_move_from_r²SCAN+rVV10's_scaled_one_ang": 0.5}}, "orbital_levels_from_the_vacuum_eV": {"about": "An empty level within 1.2 eV of the vacuum is left out.", "r²SCAN+rVV10": {"free_adsorbate": {"highest_filled": -6.78}}}, "runs_below": "They are those on the slab with its adsorbate, and any that ran out of memory. The references' had like inputs, and are left out with their warnings. The first steps were stopped after six on purpose, which the DFT code can call a failure.", "run_times": ["relaxations with a learned potential, and not DFT (91 atoms): 47 s on one shared H100.", "search for poses with the learned potential PET-MAD-S 1.6.0 and D3 (91 atoms): 874 s on 16 vCPUs (Intel Xeon).", "r²SCAN+rVV10 first steps from several poses in the DFT code, 4 runs (91 atoms): 302 to 897 s each on 8 vCPUs (AMD EPYC).", "r²SCAN+rVV10 relaxation, 5 runs (91 atoms): 177 to 638 s each on 8 vCPUs (AMD EPYC, Intel Xeon).", "run in the DFT code that needed more memory: 944 s on 8 vCPUs (Intel Xeon).", "r²SCAN+rVV10 single point (91 atoms): 466 s on 16 vCPUs (Intel Xeon).", "r²SCAN+rVV10 single point, 3 runs (91 atoms): 468 to 843 s each on 8 vCPUs (AMD EPYC, Intel Xeon).", "rev-vdW-DF2 relaxation, 2 runs (91 atoms): 152 to 267 s each on 8 vCPUs (AMD EPYC, Intel Xeon).", "rev-vdW-DF2 single point, 2 runs (91 atoms): 111 to 222 s each on 8 vCPUs (AMD EPYC, Intel Xeon).", "vdW-DF2 relaxation, 2 runs (91 atoms): 779 to 1,429 s each on 8 vCPUs (Intel Xeon).", "vdW-DF2 single point, 2 runs (91 atoms): 95 to 360 s each on 8 vCPUs (AMD EPYC, Intel Xeon)."]}